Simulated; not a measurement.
{"formula": "CH3EuO7S", "space_group": "P4_1", "property": "magnetic ground state among collinear orders", "method": {"name": "r²SCAN+rVV10", "program": "dft", "known_error": "On compounds whose moments are Eu's in our tests, it told rightly whether a magnet has a net moment or is an antiferromagnet in 40 of 65, gave a net moment to 25 of the 51 antiferromagnets, and gave moments to all 6 that have no magnetic order. Its competing phases and elements may have used any of our builds. Put on one zero, their energies agreed within 0.13 meV per atom in nine of ten, but about one magnetic run in fifty ended in another state."}, "notes": ["The moments are spins alone, and a site's is that within a sphere whose radius is about 0.4 of its atom's shortest bond.", "A label such as O3 counts that element's sites, in the structure's order.", "r²SCAN puts Eu's filled 4f levels too high, which narrows the gap of a compound of divalent Eu or closes it, and its volume can be 5% too small. It also binds trivalent Eu too weakly, by about 0.6 eV for each Eu atom beyond its usual error, in our test against measurement.", "Beside the open 4f shell of trivalent Ce, Eu or Yb, the gap in r²SCAN+rVV10 usually opens at the 4f levels, and was 4 to 8 times too narrow in our tests on five oxides."], "caution": "Some of these results are doubtful; see the notes after them.", "values": {"magnetic_order": "ferromagnetic", "kind_of_order_is_decided_in_this_method": true, "net_moment_μB_per_formula_unit": 6.0, "magnetisation_T": 0.51, "site_moments_μB": {"Eu": 5.98, "O3": -0.03}, "list_of_orders": [{"order": "parallel spins", "energy_meV_per_magnetic_atom": 0}, {"order": "spins opposed in 1/4 of the Eu–Eu pairs at 4.83 Å, half at 6.21 Å and half at 6.91 Å", "energy_meV_per_magnetic_atom": 1.2}, {"order": "spins opposed in half of the Eu–Eu pairs at 4.83 Å, half at 6.21 Å and none at 6.91 Å", "energy_meV_per_magnetic_atom": 1.9}, {"order": "spins opposed in half of the Eu–Eu pairs at 4.83 Å, none at 6.21 Å and all at 6.91 Å", "energy_meV_per_magnetic_atom": 2.0}, {"order": "spins opposed in all of the Eu–Eu pairs at 4.83 Å, none at 6.21 Å and none at 6.91 Å", "energy_meV_per_magnetic_atom": 3.4}]}, "structure": {"cell": {"a": 6.905, "c": 11.47}, "sites": [["Eu", "4a", 0.1213, 0.3785, 0], ["H", "4a", 0.0458, 0.8724, 0.043], ["H", "4a", 0.1789, 0.6074, 0.2224], ["H", "4a", 0.3879, 0.5524, 0.1798], ["C", "4a", 0.1301, 0.8757, 0.9621], ["S", "4a", 0.2251, 0.386, 0.6885], ["O", "4a", 0.037, 0.8223, 0.668], ["O", "4a", 0.0962, 0.385, 0.7905], ["O", "4a", 0.1102, 0.4225, 0.5829], ["O", "4a", 0.1741, 0.7182, 0.9135], ["O", "4a", 0.1986, 0.6798, 0.4229], ["O", "4a", 0.257, 0.5833, 0.1533], ["O", "4a", 0.3748, 0.5403, 0.7019]], "relaxed_in": "r²SCAN+rVV10", "starting_structure": "a measured one from the Crystallography Open Database"}, "ground_state": {"method": "r²SCAN+rVV10", "program": "dft", "energy_above_hull_meV_per_atom": 43}, "notes_on_the_results": {"notes": ["By their coarse meshes of k-points, the list's energies can be several meV off.", "Its Eu has a moment of about 6 μB, which marks it as trivalent, or nearly so. The real trivalent ion has no moment in its ground state, since its orbital moment, which is left out here, cancels its spin. r²SCAN+rVV10 also puts its one empty majority-spin 4f level at or just above the Fermi level, which closes any real gap or makes it far too narrow.", "This is the lowest state found from nine collinear starts. The list's distances and energies, per Eu, are from rougher runs with fewer k-points, on the structure relaxed from parallel spins. With the full k-points, and relaxed only where that promised a gain, the best other state lies 1.2 meV per Eu higher. The list leaves out further states, from +2.0 up."]}}